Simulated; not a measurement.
{"formula": "MgZn4Bi", "space_group": "F-43m", "property": "optical response and colour of a metal", "method": {"name": "r²SCAN", "program": "dft", "known_error": "In our tests on 21 metals, its reflectance near 633 nm missed the measured one by 4 percentage points in the median, but by 19 to 28 in copper, TiN and AuAl₂, and in an earlier test by 38 in VN."}, "notes": ["The spectrum is that of independent particles, without local fields or spin–orbit coupling. The free electrons' damping isn't calculated, but taken as 0.1 eV. The transitions between bands are smeared by 0.1 eV, and their lifetimes, which would smooth peaks and dips, are left out.", "A reflectance is a flat surface's at normal incidence, and the colour is that of its mirror reflection in daylight. They and ε are means over polarisations. The film is free-standing and has that mean ε, and the sunlight is AM1.5G. The sphere is far smaller than the wavelength, and a value for a range is a mean over photon energy.", "The lowest plasmon is taken as the first energy at which ε₁ rises through zero with an ε₂ under 2, or under 5 if that zero is sharp. The strongest peak of energy loss can lie far higher. Over 8 eV ε₁ often grazes zero, so the plasmon can be many eV wide, and another zero could have counted. Its energy hasn't been tested against measurement."], "values": {"unscreened_plasma_energy_of_free_electrons_eV": 7.48, "lowest_plasmon_eV": 12.35, "interband_onset_eV": null, "reflectance_percent": {"450 nm": 85, "550 nm": 83, "633 nm": 83, "650 nm": 84}, "permittivity_at_633_nm": {"ε1": -36, "ε2": 26}, "interband_ε2": {"0.5 eV": 122, "0.75 eV": 154, "1 eV": 95, "1.25 eV": 84, "1.5 eV": 48, "2 eV": 25, "3 eV": 8.9, "5 eV": 1.7}, "plasmonic_quality_−ε1/ε2_at_633_nm": 1.4, "colour_CIELAB": {"L*": 93, "a*": 0, "b*": -1, "C*": 1}, "sunlight_absorbed_by_an_opaque_piece_percent": 15, "daylight_through_a_10_nm_film_percent": 11, "absorption_of_a_small_sphere_in_water_um2_per_um3": {"400 to 700 nm": 5.1, "700 to 1350 nm": 1.2}, "mean_interband_ε2_from_800_to_2500_nm": 101}, "structure": {"cell": {"a": 7.604}, "sites": [["Mg", "4a", 0, 0, 0], ["Zn", "16e", 0.6264, 0.6264, 0.6264], ["Bi", "4c", 0.25, 0.25, 0.25]], "relaxed_in": "r²SCAN", "starting_structure": "a calculated one from the Alexandria database"}, "ground_state": {"method": "r²SCAN", "program": "dft", "energy_above_hull_meV_per_atom": 172, "magnetic_order": "none"}, "notes_on_the_results": {"notes": ["With the transitions between bands, the lowest plasmon lies at 12.35 eV, where the mean ε₁ rises through zero and ε₂, with the free electrons' part, is 0.55.", "Up to 8 eV, the mean ε₂ of the transitions between bands has a local peak of 153 at 0.7 eV. It is already over 1 at 0.3 eV, the lowest energy that is looked at, so no onset is given. A clear window, in which it stays under 1 just above the plasmon, is looked for only where the plasmon lies under 5 eV.", "The absorption of a small sphere of it in water has no strong, clear peak between 0.5 and 5 eV, but rises to 58 μm² per μm³ by 5 eV. The sphere's plasmon needs ε₁ near −3.5 and a small ε₂."]}, "run_times": {"this_property": ["r²SCAN single point with independent-particle optics (6 atoms, 8×8×8 k-mesh, 73 bands, k·p interpolation between the k-points): 39 s on 4 vCPUs (Intel Xeon)."]}}